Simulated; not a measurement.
{"formula": "GaTaO4", "space_group": "Cmmm", "property": "spin–orbit splittings at the band edges", "method": {"name": "r²SCAN with spin–orbit coupling", "program": "dft", "known_error": "In our tests on 11 semiconductors with no atom heavier than tellurium, r²SCAN's split-off energies were typically 5% under the measured ones (in Carrier and Wei, arXiv:cond-mat/0403409), while its gaps are usually too narrow, and its spin splittings have had only one test against measurement (Sakano et al., arXiv:1205.3005)."}, "notes": ["The bands, and so the gap, were made self-consistent with spin–orbit coupling, with no atom moved.", "The crystal has an inversion, which with time reversal keeps every level twofold, so no band's spins are split.", "The remaining notes are on the crystal's structure and ground state.", "The gap in r²SCAN is typically 20 to 30% too narrow, by our tests."], "caution": "The crystal's structure or ground state is in some doubt; see the notes after the results.", "structure": {"cell": {"a": 6.472, "b": 6.667, "c": 3.025}, "sites": [["Ga", "2a", 0, 0, 0], ["Ta", "2c", 0.5, 0, 0.5], ["O", "4h", 0.1956, 0, 0.5], ["O", "4i", 0, 0.3061, 0]], "relaxed_in": "r²SCAN", "starting_structure": "a calculated one from the Alexandria database"}, "values": {"r²SCAN_gap_without_the_coupling_eV": 2.54, "r²SCAN_gap_with_the_coupling_eV": 2.54, "valence_top_at": "Γ", "conduction_bottom_at": "Γ", "valence_spin_splitting_meV": 0, "valence_spin_splitting_coefficient_α_eV_Å": 0, "conduction_spin_splitting_meV": 0, "conduction_spin_splitting_coefficient_α_eV_Å": 0}, "measured": ["Measured on GaTaO4 (P2/c): band gap 4.61 eV (powder, diffuse reflectance)."], "ground_state": {"method": "r²SCAN", "program": "dft", "energy_above_hull_meV_per_atom": 30, "magnetic_order": "none"}, "notes_on_the_results": {"notes": ["Without the coupling, neither edge is a threefold level that lies clear of the other bands, so no split-off energy is given.", "The remaining notes are on the crystal's structure and ground state.", "The crystal lies 30 meV per atom above another structure of this formula, one built by analogy with a form of InTaO₄, in space group P2/c."]}, "run_times": {"this_property": ["r²SCAN+SOC single point with band energies (6 atoms, 128 k-points, with a search for the band edges over many further k-points): 7 s on 16 vCPUs (AMD EPYC)."]}}